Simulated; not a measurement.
{"formula": "CaCu4Sn2", "space_group": "I4/mcm", "property": "Bader charges", "method": {"name": "r²SCAN, with Bader's analysis of the density", "program": "our DFT code", "known_error": "In our tests on over 100 crystals, our DFT code's and VASP's mean charges of an element differed by 0.01 e in the median, and by about 0.3 e at most, in perchlorates, where our DFT code's match a calculation with all the electrons."}, "notes": ["A Bader charge is not an oxidation state: in a salt it's usually smaller, and in an alloy it also counts how the atoms share the space.", "Our own script averages the atoms' charges, and gives any maximum of the density on a bond between two like atoms of a non-metal or metalloid to those atoms.", "Electrons between the atoms, as in an electride, count as an atom's unless the density has a maximum there.", "The values leave out spin–orbit coupling."], "structure": {"cell": {"a": 8.026, "c": 7.739}, "sites": [["Ca", "4a", 0, 0, 0.25], ["Cu", "16l", 0.1368, 0.6368, 0.1629], ["Sn", "8h", 0.3384, 0.8384, 0]], "relaxed_in": "r²SCAN", "starting_structure": "a calculated one from the Alexandria database"}, "values": {"mean_charges_e": {"Ca": 1.4, "Cu": -0.27, "Sn": -0.17}, "mean_basin_volumes_Å3": {"Ca": 15.2, "Cu": 15.1, "Sn": 24.5}}, "ground_state": {"method": "r²SCAN", "program": "our DFT code", "energy_above_hull_meV_per_atom": 24, "magnetic_order": "none"}, "run_times": {"this_property": ["Our DFT code, r²SCAN single point with Bader charges (14 atoms, 7×7×7 k-mesh): 56 s on 4 vCPUs (Intel Xeon)."]}}